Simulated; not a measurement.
{"formula": "Ce2N2H", "space_group": "P-3m1", "property": "relaxed structure and formation energy", "method": {"name": "r²SCAN", "program": "dft", "known_error": "On compounds other than oxides and halides in our tests, it missed measured formation enthalpies by 0.06 eV per atom and volumes by 1.6% on average. Its competing phases and elements may have used any of our builds. Put on one zero, their energies agreed within 0.13 meV per atom in nine of ten, but about one magnetic run in fifty ended in another state."}, "notes": ["A learned potential took the relaxation's first steps, and DFT finished it. No distortion of lower symmetry was looked for, except any that an order of spins or orbitals brings, so the crystal may be unstable against one.", "The hull is built from a list of measured and predicted phases of these elements, in the same method. Most of those were relaxed by a learned potential and then loosely by DFT, which in a few left the potential's cell as it was.", "The states at the Fermi level are averaged over about 0.1 eV.", "The formation energy leaves out zero-point energy, which matters with so much hydrogen.", "The formation energy is relative to fcc Ce, N₂ molecules and H₂ molecules.", "Our list of phases has no other structure of this formula, so none was compared.", "r²SCAN leaves the 4f electron of trivalent Ce at the Fermi level, which can make an insulator a metal. A partly filled 4f shell has several states in r²SCAN, and a calculation can end in one that is up to 0.1 eV per atom above the lowest.", "r²SCAN can give a metal moments that are too large, or that the real one lacks, and can choose the wrong order.", "The moment on Ce is the spin alone, without the orbital moment, which opposes the spin and is usually larger."], "caution": "Some of these results are doubtful; see the notes after them.", "values": {"formation_energy_eV_per_atom": -1.384, "energy_above_hull_meV_per_atom": 15, "cohesive_energy_eV_per_atom": 5.36, "band_gap_eV": 0.0, "states_at_fermi_level_per_eV_per_atom": 1.08, "unenhanced_sommerfeld_coefficient_mJ_per_K2_per_mol_of_atoms": 2.56, "density_g_per_cm3": 6.63, "volume_Å3_per_atom": 15.5, "magnetic_order": "ferromagnetic", "kind_of_order_is_decided_in_this_method": false, "net_moment_μB_per_formula_unit": 1.0, "dimensions_of_bonding": 3, "is_polar": false, "nearest_neighbours_Å": {"Ce–N": 2.31, "Ce–H": 2.73}, "neighbours": {"Ce": "4 N (1 at 2.31 and 3 at 2.33 Å), 3 H at 2.73 Å and 6 Ce (3 at 3.55 and 3 at 3.73 Å)", "N": "4 Ce (1 at 2.31 and 3 at 2.33 Å)", "H": "6 Ce at 2.73 Å"}, "lowest_mixture_of_other_formulas": [{"formula": "CeNH", "space_group": "F-43m", "share_of_atoms": 0.6, "formation_energy_eV_per_atom": -1.198, "structure_is_from": "Alexandria"}, {"formula": "CeN", "space_group": "Fm-3m", "share_of_atoms": 0.4, "formation_energy_eV_per_atom": -1.7, "structure_is_from": "the Materials Project"}], "energy_above_that_mixture_meV_per_atom": 15}, "structure": {"cell": {"a": 3.986, "c": 5.632}, "sites": [["Ce", "2d", "1/3", "2/3", 0.2602], ["N", "2d", "1/3", "2/3", 0.6699], ["H", "1a", 0, 0, 0]], "relaxed_in": "r²SCAN", "before_relaxation": {"source": "a calculated one, made by putting other elements into a structure from the Materials Project or the Crystallography Open Database and relaxing it with the learned potential PET-OMat", "space_group": "P-3m1", "cell": {"a": 4.002, "c": 5.504}, "sites": [["Ce", "2d", "1/3", "2/3", 0.2526], ["N", "2d", "1/3", "2/3", 0.6769], ["H", "1a", 0, 0, 0]]}}, "notes_on_the_results": {"notes": ["Through its 4 N and 3 H, Ce shares edges with 12 Ce, and corners with 3 Ce.", "The relaxed crystal is itself among the listed phases, one from Alexandria.", "The magnetic order is undecided, since the lowest states are too close to rank with confidence."]}, "run_times": {"relaxation_and_ground_state": ["r²SCAN single point, 12 runs: from 9 s (5 atoms, 525 k-points, light settings) to 31 s (5 atoms, 1,728 k-points, spin-polarised) on 4 vCPUs (Intel Xeon), summing to 3.4 min.", "r²SCAN single point, 3 runs (spin-polarised, light settings): from 8 s (10 atoms, 288 k-points) to 43 s (20 atoms, 144 k-points) on 16 vCPUs (Intel Xeon), summing to 69 s.", "r²SCAN relaxation (5 atoms, 486 k-points, spin-polarised, 7 steps): 32 s on 4 vCPUs (Intel Xeon).", "r²SCAN relaxation (5 atoms, 700 k-points, spin-polarised, 2 steps): 8 s on 16 vCPUs (Intel Xeon).", "r²SCAN single point, 3 runs (spin-polarised, light settings): from 37 s (10 atoms, 243 k-points) to 2.0 min (5 atoms, 240 k-points) on 4 vCPUs (Intel Xeon), summing to 3.8 min.", "r²SCAN single point, 3 runs (10 atoms, spin-polarised): from 18 s to 2.6 min (both of those: 288 k-points, light settings) on 16 vCPUs (Intel Xeon), summing to 4.6 min.", "r²SCAN relaxation (10 atoms, 240 k-points, spin-polarised, 6 steps): 1.9 min on 16 vCPUs (Intel Xeon).", "r²SCAN single point with band energies (5 atoms, 1,728 k-points, bands at 377 k-points, spin-polarised): 16 s on 16 vCPUs (Intel Xeon).", "r²SCAN single point with band energies, 2 runs (5 atoms, 1,728 k-points, spin-polarised): 33 s (bands at 41 k-points) and 36 s (bands at 34 k-points) on 4 vCPUs (Intel Xeon).", "Together these used 2.8 vCPU-hours."]}}